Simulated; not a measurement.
{"formula": "NaPdPaTe3", "space_group": "Cmcm", "property": "refractive index and optical absorption", "method": {"name": "r²SCAN+rVV10 by independent particles, moved to HSE06's gap, without excitons, local fields, phonons or spin–orbit coupling", "program": "dft", "known_error": "In our tests on 54 crystals with direct gaps over 1.2 eV, it missed the refractive index measured below the gap by 3% on average, while Abbe numbers were about a quarter too high, and absorption near the edge was often only half the measured."}, "notes": ["If p, d or f levels of Pa and Te form a band edge, spin–orbit coupling mixes them, which can brighten a weak or forbidden transition, though not one that parity forbids, and can shrink the spread between polarisations. r²SCAN+rVV10 misplaces the f levels of Pa, so the transitions from or to them are unreliable.", "The onsets share the error of HSE06's gap. In our three tests on gaps that end in an empty f level, HSE06 without spin–orbit coupling lay 0 to 1.1 eV above the measured optical gap.", "Coordinates of k are in the reciprocal axes of the conventional cell.", "The remaining notes are on the crystal's structure and ground state.", "Few compounds of Pa have been made, so a missing competing phase is likelier than usual.", "The ground state's two gaps alone don't show whether spin–orbit coupling has inverted the bands.", "Without spin–orbit coupling, a narrow gap in r²SCAN+rVV10 of a compound of Sb, Te, Hg or Tl can be too wide as well as too narrow.", "With spin–orbit coupling a gap in r²SCAN+rVV10 is usually too narrow, unless the bands are inverted, so it needn't be nearer the real one than the gap without."], "structure": {"cell": {"a": 4.224, "b": 14.729, "c": 10.926}, "sites": [["Na", "4c", 0, 0.2345, 0.25], ["Pd", "4c", 0, 0.5252, 0.25], ["Pa", "4a", 0, 0, 0], ["Te", "4c", 0, 0.911, 0.25], ["Te", "8f", 0, 0.359, 0.5607]], "relaxed_in": "r²SCAN+rVV10", "starting_structure": "a calculated one from the Alexandria database"}, "values": {"refractive_index_at_long_wavelengths": 3.36, "electronic_permittivity": 11.3, "refractive_index_at_589_nm": 3.32, "refractive_index_at_589_nm_by_polarisation": {"along a": 3.81, "along b": 3.07, "along c": 3.22}, "birefringence_at_long_wavelengths": 0.551, "birefringence_at_589_nm": 0.736, "abbe_number": null, "onset_of_direct_absorption_at_1_per_μm_eV": 1.25, "onset_above_band_gap_eV": 0.31, "onset_of_direct_absorption_at_10_per_μm_eV": 1.67, "direct_absorption_at_589_nm_per_μm": 35, "efficiency_of_an_ideal_solar_cell_0.5_μm_thick_by_direct_absorption_percent": 23.8}, "ground_state": {"method": "r²SCAN+rVV10", "program": "dft", "energy_above_hull_meV_per_atom": 0, "magnetic_order": "none"}, "notes_on_the_results": {"notes": ["Every transition is moved up by 0.50 eV, which makes the least direct gap 1.04 eV, as in HSE06. The band gap in HSE06 is 0.94 eV, and without phonons nothing is absorbed between the two.", "The transition across r²SCAN+rVV10's least direct gap, at the zone-boundary point k = (0, 1, 0), is forbidden or nearly so: its Kane energy 2|p|²/m is under 0.01 eV. The first transition at that point whose mean Kane energy is 1 eV or more lies 1.94 eV higher.", "Some polarisation reaches 1 per μm at 1.14 eV, and at 1.33 eV all of them do, a spread of 0.19 eV. By axis, it is first reached at 1.14 eV along a, 1.33 eV along b and 1.33 eV along c.", "Up to 8 eV, the mean ε₂, smoothed by 0.1 eV, has peaks of 12 at 2.0 eV, 11 at 3.1 eV and 8.8 at 6.2 eV.", "Light of 589 nm lies above the direct gap, so the index there is the real part of a complex one, which we haven't tested and which can change fast with the wavelength. The mean index doesn't rise from 656 nm to 486, where it is 4.02 and 3.28, so it has no Abbe number.", "Sunlight (AM1.5G) offers 51.3 mA/cm² above the band gap of 0.94 eV, of which a film 500 nm thick on a mirror, with no reflection at its front, absorbs 39.8 by direct transitions. With only the radiative loss of a perfect absorber with that gap, a film's efficiency would be 23.8%.", "Spin–orbit coupling, which is left out, narrows the band gap by 0.11 eV, but hardly changes the least direct one."]}, "run_times": {"this_property": ["HSE06 single point with band energies (12 atoms, 81 k-points, bands at 6 k-points): 3.8 min on 16 vCPUs (AMD EPYC).", "HSE06 single point (12 atoms, 81 k-points): 2.2 min on 16 vCPUs (AMD EPYC).", "r²SCAN+rVV10 single point with independent-particle optics (12 atoms, 120 k-points, 60-point k-mesh for the optics, 183 bands, k·p interpolation between the k-points): 1.8 min on 4 vCPUs (AMD EPYC).", "r²SCAN+rVV10 single point with independent-particle optics (12 atoms, 120 k-points, 1 k-point for the optics, 53 empty bands): 1.7 min on 4 vCPUs (Intel Xeon).", "Together these used 1.8 vCPU-hours."]}}